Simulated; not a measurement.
{"formula": "AgBi2CuSe4", "space_group": "Pmn2_1", "property": "Bader charges", "method": {"name": "r²SCAN+rVV10, with Bader's analysis of the density", "program": "our DFT code", "known_error": "In our tests on over 100 crystals, our DFT code's and VASP's mean charges of an element differed by 0.01 e in the median, and by about 0.3 e at most, in perchlorates, where our DFT code's match a calculation with all the electrons."}, "notes": ["Sites are numbered by element in the order of the structure's list, and are given only where an element's atoms differ by 0.05 e or more.", "A Bader charge is not an oxidation state: in a salt it's usually smaller, and in an alloy it also counts how the atoms share the space.", "Our own script averages the atoms' charges, and gives any maximum of the density on a bond between two like atoms of a non-metal or metalloid to those atoms.", "The values leave out spin–orbit coupling.", "The remaining notes are on the crystal's structure and ground state.", "The ground state's band edges weren't searched for again with spin–orbit coupling, so its gap with that may be too wide. The ground state's two gaps alone don't show whether spin–orbit coupling has inverted the bands.", "r²SCAN+rVV10 puts Cu's and Ag's filled d levels too high, so such a compound's gap is typically 0.6 to 1.1 eV too narrow, and can close.", "With spin–orbit coupling a gap in r²SCAN+rVV10 is usually too narrow, unless the bands are inverted, so it needn't be nearer the real one than the gap without."], "values": {"mean_charges_e": {"Ag": 0.31, "Bi": 1.0, "Cu": 0.44, "Se": -0.69}, "charges_of_unlike_sites_e": {"Se1": -0.65, "Se2": -0.63, "Se3": -0.73}, "mean_basin_volumes_Å3": {"Ag": 23.5, "Bi": 30.4, "Cu": 15.5, "Se": 32.3}}, "structure": {"cell": {"a": 8.452, "b": 8.398, "c": 6.45}, "sites": [["Ag", "2a", 0, 0.1704, 0], ["Bi", "4b", 0.2418, 0.3193, 0.4655], ["Cu", "2a", 0, 0.8197, 0.4963], ["Se", "2a", 0, 0.0977, 0.3972], ["Se", "2a", 0, 0.8661, 0.8621], ["Se", "4b", 0.2363, 0.6867, 0.3844]], "relaxed_in": "r²SCAN+rVV10", "starting_structure": "a calculated one from the Alexandria database"}, "ground_state": {"method": "r²SCAN+rVV10", "program": "our DFT code", "energy_above_hull_meV_per_atom": 136, "magnetic_order": "none"}, "run_times": {"this_property": ["Our DFT code, r²SCAN+rVV10 single point with Bader charges (16 atoms, 96 k-points): 58 s on 16 vCPUs (Intel Xeon)."]}}